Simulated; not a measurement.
{"formula": "Rb3K2AuBi2", "space_group": "R-3m", "property": "orbital make-up of the electronic states", "method": {"name": "r²SCAN+rVV10, with Löwdin's projections of the states", "program": "our DFT code", "known_error": "In our tests on 61 crystals, our DFT code and VASP agreed within 0.05 eV on a centre and 1 point on a share nine times in ten, but another choice of orbitals often changes a share by 10 to 60% of itself, and typically moves a centre by 0.1 eV, or by 0.3 for an early metal's d and 0.7 for a metal's p."}, "notes": ["Our DFT code projects the states on free atoms' orbitals, made orthogonal by Löwdin's method, and our own script averages over energy, so counts and shares are approximate.", "A shell's centre is the mean energy of the middle 80% of its filled states, over all its element's atoms, and its marks are the means around their 10% and 90% points. Its count includes its share of the bonds, so a formally empty shell has one too.", "The shares of the highest filled and the lowest empty state are means over any states that are degenerate with them. Those within 0.3 eV can differ, since a flatter band nearby can outweigh that state.", "These states are calculated without spin–orbit coupling, which would split Au 5d, Bi 6p and Rb 4p, and could mix or swap the make-up of the band edges.", "The remaining notes are on the crystal's structure and ground state.", "The ground state's two gaps alone don't show whether spin–orbit coupling has inverted the bands.", "Without spin–orbit coupling, the gap in r²SCAN+rVV10 of a compound of Pb, Bi or Po can be far wider than the real one, as it is in PbTe and Bi₂Te₃.", "With spin–orbit coupling a gap in r²SCAN+rVV10 is usually too narrow, unless the bands are inverted, so it needn't be nearer the real one than the gap without."], "caution": "Some of these results are doubtful; see the notes after them.", "structure": {"cell": {"a": 6.095, "c": 29.401}, "sites": [["Rb", "3a", 0, 0, 0], ["Rb", "6c", 0, 0, 0.1366], ["K", "6c", 0, 0, 0.2835], ["Au", "3b", 0, 0, 0.5], ["Bi", "6c", 0, 0, 0.407]], "relaxed_in": "r²SCAN+rVV10", "starting_structure": "a guess, made by putting other elements into another crystal's structure, and relaxing or resizing it with learned potentials"}, "values": {"filled_shells": {"Rb 4p": {"electrons_per_atom": 6.0, "centre_eV": -12.54, "lower_mark_eV": -12.7, "upper_mark_eV": -12.3}, "K 3p": {"electrons_per_atom": 6.0, "centre_eV": -14.92, "lower_mark_eV": -15.0, "upper_mark_eV": -14.9}, "Au 5d": {"electrons_per_atom": 9.8, "centre_eV": -3.71, "lower_mark_eV": -4.0, "upper_mark_eV": -3.4}, "Bi 6s": {"electrons_per_atom": 1.8, "centre_eV": -9.73, "lower_mark_eV": -9.9, "upper_mark_eV": -8.5}, "Bi 6p": {"electrons_per_atom": 4.5, "centre_eV": -0.87, "lower_mark_eV": -2.9, "upper_mark_eV": -0.2}}, "shares_within_0.3_eV_of_the_valence_band_top_percent": {"Bi 6p": 85, "Au 5d": 6, "the rest": 9}, "shares_within_0.3_eV_of_the_conduction_band_bottom_percent": {"Bi 6s": 22, "Bi 6p": 14, "Au 5d": 5, "the rest": 59}, "shares_of_the_highest_filled_state_percent": {"Bi 6p": 88, "Au 5d": 6, "the rest": 6}, "shares_of_the_lowest_empty_state_percent": {"Bi 6s": 24, "Bi 6p": 6, "Au 5d": 6, "the rest": 64}}, "ground_state": {"method": "r²SCAN+rVV10", "program": "our DFT code", "energy_above_hull_meV_per_atom": 0, "magnetic_order": "none"}, "notes_on_the_results": {"notes": ["Energies are from the valence-band top, and states are counted down to −12 eV, or −17 for Rb 4p, K 3p, Bi 6s and Bi 6p. A shell may have gaps between its marks, so its centre is a mean and needn't be a level. Weight in a distant band can pull a mark far out, and the centre too.", "The highest energy at which Rb 4p holds most of the states is −12.28 eV, and the next band begins 2.25 eV above that. The highest energy at which K 3p holds most of the states is −14.88 eV, and the next band begins 2.05 eV above that.", "The rest of the states lies in shells that aren't named, such as most elements' outer s, or in no orbital, as between the atoms. At the conduction-band bottom it is so large that the named shells are a poor description. Most metals' empty p shells aren't projected on, so their neighbours' counts and shares take in part of that weight."]}, "run_times": {"this_property": ["Our DFT code, r²SCAN+rVV10 single point with density of states (8 atoms, 6×6×6 k-mesh, 11×11×11 k-mesh for the density of states): 14 s on 16 vCPUs (AMD EPYC)."]}}